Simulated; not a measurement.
{"formula": "Bi2Te3", "space_group": "R-3m", "property": "an insulator's quasiparticle gap, with spin–orbit coupling", "method": {"name": "G₀W₀ with spin–orbit coupling, starting from the crystal as relaxed in r²SCAN+rVV10", "program": "dft", "run_in": "G₀W₀ with spin–orbit coupling", "as_run": ["G₀W₀ from r²SCAN, by the DFT code, on the structure that r²SCAN+rVV10 relaxed in the DFT code, with the screening's full dependence on frequency and without phonons."], "in_general": "One step of many-body perturbation theory corrects the band edges, usually r²SCAN's. With elements beyond Ni, each then moves as spin–orbit coupling moves it in r²SCAN. Excitons and phonons are left out. On 23 heavy-atom crystals it missed measured gaps by 0.2 eV on average and 0.9 at worst, mostly too wide. Beyond those, CsF's was 0.8 too narrow. Copper's filled d levels make gaps about 1 eV too narrow, probably partly because our basis is incomplete. The DFT code calculates the quasiparticle levels, and r²SCAN's with and without the coupling. Our own scripts extrapolate the first in plane waves and k-points, interpolate them onto the crystal's denser bands, and add the coupling's effect."}, "structure": {"cell": {"a": 4.393, "c": 31.47}, "sites": [["Bi", "6c", 0, 0, 0.3982], ["Te", "3a", 0, 0, 0], ["Te", "6c", 0, 0, 0.2141]], "relaxed_in": "r²SCAN+rVV10", "starting_structure": "a measured one from the Crystallography Open Database"}, "values": {"band_gap_by_G₀W₀_plus_r²SCAN's_shift_by_spin–orbit_coupling_in_eV": null, "least_direct_gap_by_G₀W₀_plus_r²SCAN's_shift_by_spin–orbit_coupling_in_eV": null, "excess_of_the_least_direct_gap_over_the_band_gap_by_G₀W₀_plus_r²SCAN's_shift_by_spin–orbit_coupling_in_eV": null}, "notes_on_the_results": {"notes": ["G₀W₀ from r²SCAN, by the DFT code, on the structure that r²SCAN+rVV10 relaxed in the DFT code, with the screening's full dependence on frequency and without phonons.", "Band gap by G₀W₀, without spin–orbit coupling: 0.88 eV, direct, at Γ.", "The gap with the coupling isn't given as a value. The coupling leaves r²SCAN with a least direct gap of 0.18 eV, too narrow to rule out an inversion of the bands. Adding its shifts all the same would leave 0.24 eV, which may be far out and doesn't count as a result. If the bands are inverted, the shifts go to the wrong states, and that figure is too wide by about twice r²SCAN's inverted gap.", "In r²SCAN without rVV10, G₀W₀'s two edge states lie 0.72 eV apart. With bare exact exchange in place of r²SCAN's exchange and correlation they would lie 4.4 eV apart, so screening takes back 3.5 eV. The quasiparticles' weights Z are 0.76 at the top and 0.78 at the bottom.", "Convergence: 100 k-points, with the screening and the empty bands cut off at 100 eV, give an unconverged 0.81 eV. Extrapolating the mesh, from 32 and 100 points, changes that by 0.00 eV. Extrapolating the basis, by runs with harder PAW files and cutoffs of up to 260 eV on a coarser mesh, and by a remainder that is fitted to higher cutoffs in small cells, changes it by +0.07 eV. The numerical error is about ±0.05 eV, mostly from the basis."], "on_the_method": {"caveats": ["The numerical error is about ±0.05 eV, mostly from the basis."]}}, "run_times": {"this_calculation": ["G₀W₀@r²SCAN quasiparticle energies with their ground state, 5 runs (5 atoms): from 11 s (4 k-points, 437 bands, 100 eV screening cutoff) to 5.5 min (4 k-points, 1,716 bands, 260 eV screening cutoff) on 4 vCPUs (Intel Xeon), summing to 9.2 min.", "G₀W₀@r²SCAN quasiparticle energies with their ground state (5 atoms, 100 k-points, 437 bands, 100 eV screening cutoff): 21 min on 16 vCPUs (Intel Xeon).", "r²SCAN+rVV10 single point with band energies, 2 runs (5 atoms, 144 k-points): 7 s (bands at 16 k-points) and 17 s (bands at 2 k-points) on 4 vCPUs (Intel Xeon).", "r²SCAN single point, 2 runs (5 atoms): 3 s (64 k-points) and 7 s (338 k-points) on 4 vCPUs (Intel Xeon).", "r²SCAN single point with band energies, 4 runs (5 atoms): from 5 s (144 k-points, bands at 23 k-points) to 9 s (144 k-points, bands at 94 k-points) on 4 vCPUs (Intel Xeon), summing to 24 s.", "r²SCAN+SOC single point with band energies (5 atoms, 100 k-points, with a search for the band edges over many further k-points): 50 s on 16 vCPUs (Intel Xeon).", "r²SCAN+SOC single point with band energies (5 atoms, 100 k-points, bands at 8 k-points): 34 s on 4 vCPUs (Intel Xeon).", "Together these used 6.6 vCPU-hours."]}}